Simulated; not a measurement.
{"formula": "AuTeO4", "space_group": "P2_1/c", "property": "orbital make-up of the electronic states", "method": {"name": "r²SCAN, with Löwdin's projections of the states", "program": "our DFT code", "known_error": "In our tests on 61 crystals, our DFT code and VASP agreed within 0.05 eV on a centre and 1 point on a share nine times in ten, but another choice of orbitals often changes a share by 10 to 60% of itself, and typically moves a centre by 0.1 eV, or by 0.3 for an early metal's d and 0.7 for a metal's p."}, "notes": ["Our DFT code projects the states on free atoms' orbitals, made orthogonal by Löwdin's method, and our own script averages over energy, so counts and shares are approximate.", "A shell's centre is the mean energy of the middle 80% of its filled states, over all its element's atoms, and its marks are the means around their 10% and 90% points. Its count includes its share of the bonds, so a formally empty shell has one too.", "What a shell has below the lowest energy that is counted, as in the 2s bands of N, O and F, is left out, so its count can be short.", "Energies are from the Fermi level, and states are counted down to −12 eV, or −17 for Te 5s. A shell may have gaps between its marks, so its centre is a mean and needn't be a level. Weight in a distant band can pull a mark far out, and the centre too.", "Densities of states are of both spins, and are converged to about 5%, except beside narrow peaks and in dips. Those at the Fermi level are averaged over about 0.1 eV, so beside a steep edge they take in its tail.", "The rest of the states lies in shells that aren't named, such as most elements' outer s, or in no orbital, as between the atoms. Most metals' empty p shells aren't projected on, so their neighbours' counts and shares take in part of that weight.", "These states are calculated without spin–orbit coupling, which would split Au 5d and Te 5p.", "The remaining notes are on the crystal's structure and ground state.", "Without a U, r²SCAN can turn an insulating oxide or halide with moments into a metal.", "r²SCAN can give a metal moments that are too large, or that the real one lacks, and can choose the wrong order."], "structure": {"cell": {"a": 5.807, "b": 4.825, "c": 5.392, "beta": 105.66}, "sites": [["Au", "2a", 0, 0, 0], ["Te", "2d", 0.5, 0, 0.5], ["O", "4e", 0.1763, 0.1372, 0.3707], ["O", "4e", 0.3986, 0.6809, 0.2776]], "relaxed_in": "r²SCAN", "starting_structure": "a calculated one from the Alexandria database"}, "values": {"filled_shells": {"Au 5d": {"electrons_per_atom": 9.2, "centre_eV": -3.22, "lower_mark_eV": -6.1, "upper_mark_eV": -1.4}, "Te 5s": {"electrons_per_atom": 0.8, "centre_eV": -11.47, "lower_mark_eV": -13.3, "upper_mark_eV": -5.0}, "Te 5p": {"electrons_per_atom": 1.3, "centre_eV": -7.43, "lower_mark_eV": -9.6, "upper_mark_eV": -4.0}, "O 2p": {"electrons_per_atom": 4.9, "centre_eV": -4.4, "lower_mark_eV": -7.7, "upper_mark_eV": -1.9}}, "states_at_the_fermi_level_per_eV_per_atom": 0.061, "mean_states_per_eV_per_atom_in_ranges_from_the_fermi_level": {"−1.5 to 0 eV": 0.23, "−0.3 to 0 eV": 0.29, "0 to 0.3 eV": 0.038, "0 to 1.5 eV": 0.14}, "shares_at_the_fermi_level_percent": {"O 2p": 43, "Au 5d": 38, "Te 5s": 5, "Te 5p": 1, "the rest": 13}, "states_at_the_fermi_level_per_eV_per_atom_of_its_element": {"Au 5d": 0.14, "Te 5s": 0.017, "Te 5p": 0.004, "O 2p": 0.04}}, "ground_state": {"method": "r²SCAN", "program": "our DFT code", "energy_above_hull_meV_per_atom": 72, "magnetic_order": "antiferromagnetic"}, "notes_on_the_results": {"notes": ["Within 1.5 eV of the Fermi level the density of states, per eV and atom and averaged over about 0.1 eV, is highest (0.85) at the lower end of that range. Unaveraged, it is under 0.002, as in a gap or a very light band, from about −1.16 to −0.66 eV."]}, "run_times": {"this_property": ["Our DFT code, r²SCAN single point with density of states (12 atoms, 392 k-points, 2,184-point k-mesh for the density of states, spin-polarised): 2.4 min on 16 vCPUs (AMD EPYC)."]}}